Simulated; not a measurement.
{"material": "amorphous Al₀.₈Ta₀.₂O₁.₂₄N₀.₃₁ on 4H-SiC", "family": "amorphous insulators on GaN and silicon carbide", "design": {"channel": "4H-SiC", "host": "Al", "guest": "Ta", "share": 0.2, "nitrogen": 0.2}, "what": "one cell of amorphous Al₀.₈Ta₀.₂O₁.₂₄N₀.₃₁", "formula": "Al37Ta9N14O57", "method": "Quenched from the melt with the learned potential PET-MAD, which also gave the vibrations, and relaxed with its cell in r²SCAN (our DFT code). The gap with vibrations is from one snapshot, so its difference from the gap at rest is noisy. A gap is at Γ. It passes over one filled level for every 20 anions, and up to as many empty ones that are spread over fewer than ten atoms. The optical permittivity is from r²SCAN in VASP.", "check_against_measurements": {"summary": "Barriers for holes were compared with 18 photoemission values from three groups, mostly of simple oxides on GaN. A change of insulator within one group's values was 0.63 eV off, against 1.03 eV for predicting no change, but among the metal oxides alone it was hardly better than predicting no change. Barriers for electrons failed the same check (1.6 eV off, no better than no change), and oxynitrides, the interface's own dipole and the other properties are unchecked.", "properties": {"barrier for holes": {"bar": "missed, with an error in a change of 0.63 eV, where 0.5 was allowed and predicting no change gives 1.03", "least_change_taken_as_resolved": "0.65 eV"}}, "failed": {"barrier for electrons": "an error in a change of 1.63 eV, against a bar of 0.50 and 1.60 for predicting no change"}}, "known_limit": "Against 12 measured cases on GaN and SiC, ten of this method's conduction edges were within about 0.8 eV, as often high as low. MgO's was about 3 eV too low, and that of an oxide of Al and Ti 1.5 eV too high. So a change in the barrier for electrons between insulators was no better than predicting none.", "caveats": ["By our own rule, a cell is partly crystallised if its cations' strongest Bragg peak is over half a perfect crystal's. Glassy ones have 0.15 to 0.4 of it, and some lie between.", "The hybrid's gaps of these glasses can miss those of real films by about 2 eV either way. Silica's is 9.9 eV against a measured 8.9 (Afanas'ev and Stesmans, 2000), and MgO's barriers on GaN are 2.3 eV for holes and 0.1 for electrons, against a measured 1.2 and 2.8 (Supardan and colleagues, 2019)."], "quench_ps": 14.7, "partly_crystallised": false, "gap_ev": {"r2scan": 3.569, "hse06": 4.569, "dielectric_dependent_pbe0": 5.638, "dielectric_dependent_pbe0_with_vibrations": 5.441}, "cations": {"Al": {"anions_around": 4.432, "median_bond_angstrom": 1.82}, "Ta": {"anions_around": 5.667, "median_bond_angstrom": 2.016}}, "largest_force_left_ev_angstrom": 0.055, "structure_from_learned_potential": {"lattice_angstrom": [[11.215, 0.0, 0.0], [0.0, 11.215, 0.0], [0.0, 0.0, 11.215]], "sites_fractional": [["O", 0.6581, 0.606, 0.4552], ["Al", 0.0631, 0.695, 0.7167], ["O", 0.8013, 0.932, 0.2167], ["O", 0.8089, 0.9004, 0.7633], ["Al", 0.1633, 0.3157, 0.5459], ["O", 0.0351, 0.2273, 0.4955], ["Ta", 0.9649, 0.5719, 0.4729], ["Ta", 0.9408, 0.301, 0.138], ["Al", 0.2286, 0.4916, 0.7662], ["O", 0.26, 0.7866, 0.9368], ["O", 0.1212, 0.6309, 0.0973], ["Al", 0.8218, 0.9983, 0.3611], ["O", 0.0308, 0.349, 0.2966], ["Al", 0.4327, 0.3845, 0.4074], ["O", 0.0899, 0.8469, 0.7575], ["O", 0.247, 0.3335, 0.1513], ["Al", 0.1677, 0.2207, 0.777], ["Al", 0.7193, 0.9193, 0.0844], ["N", 0.407, 0.5292, 0.5009], ["Al", 0.6562, 0.3876, 0.2353], ["N", 0.5276, 0.7523, 0.3338], ["N", 0.4016, 0.6673, 0.0748], ["N", 0.6319, 0.5436, 0.1681], ["O", 0.1074, 0.4867, 0.5041], ["O", 0.1491, 0.7331, 0.4046], ["Al", 0.23, 0.9038, 0.8316], ["O", 0.1932, 0.0619, 0.8341], ["O", 0.1408, 0.946, 0.5231], ["Al", 0.5973, 0.9727, 0.508], ["O", 0.158, 0.368, 0.6982], ["O", 0.3273, 0.8742, 0.7072], ["Al", 0.6867, 0.4545, 0.4997], ["O", 0.0291, 0.2123, 0.8614], ["O", 0.9534, 0.0506, 0.6621], ["O", 0.9386, 0.8947, 0.3887], ["O", 0.0544, 0.8142, 0.2196], ["O", 0.4051, 0.186, 0.7711], ["Al", 0.4448, 0.1488, 0.6264], ["Al", 0.5048, 0.8954, 0.2588], ["O", 0.4515, 0.2428, 0.4917], ["O", 0.5384, 0.8122, 0.8654], ["Ta", 0.5111, 0.7043, 0.495], ["Al", 0.1874, 0.3888, 0.2862], ["Al", 0.9628, 0.942, 0.7871], ["O", 0.4329, 0.4174, 0.2484], ["Al", 0.0388, 0.5519, 0.9802], ["Al", 0.0774, 0.0839, 0.5677], ["Ta", 0.4235, 0.8319, 0.0231], ["O", 0.3821, 0.4333, 0.7604], ["O", 0.8095, 0.3547, 0.2618], ["O", 0.8637, 0.1433, 0.3372], ["N", 0.8478, 0.4553, 0.4865], ["Al", 0.9023, 0.8079, 0.2565], ["O", 0.4252, 0.4111, 0.0208], ["O", 0.4481, 0.1923, 0.9997], ["Al", 0.4672, 0.802, 0.7222], ["Al", 0.6492, 0.6501, 0.2965], ["O", 0.1951, 0.1704, 0.6253], ["N", 0.5585, 0.8377, 0.5898], ["O", 0.2578, 0.274, 0.9035], ["O", 0.3743, 0.1606, 0.2475], ["Al", 0.8839, 0.2698, 0.8749], ["Al", 0.2528, 0.6454, 0.0064], ["O", 0.5934, 0.0856, 0.6263], ["Al", 0.4254, 0.3226, 0.8778], ["Al", 0.0732, 0.0927, 0.9789], ["N", 0.0345, 0.3942, 0.0366], ["O", 0.6151, 0.4259, 0.6398], ["O", 0.5718, 0.8682, 0.1151], ["O", 0.0052, 0.1542, 0.1101], ["Ta", 0.775, 0.1042, 0.6469], ["O", 0.1877, 0.003, 0.3103], ["Ta", 0.2468, 0.6089, 0.4824], ["N", 0.7571, 0.1823, 0.8], ["Al", 0.4335, 0.1177, 0.3884], ["Al", 0.2906, 0.9101, 0.5571], ["N", 0.7573, 0.7812, 0.9995], ["Ta", 0.6533, 0.2102, 0.99], ["O", 0.3673, 0.9148, 0.1691], ["O", 0.6806, 0.0479, 0.0074], ["O", 0.5919, 0.2749, 0.144], ["Al", 0.1093, 0.6666, 0.2499], ["N", 0.8042, 0.2776, 0.0228], ["Al", 0.2715, 0.0463, 0.1919], ["Al", 0.6961, 0.3338, 0.7464], ["O", 0.2206, 0.0856, 0.0504], ["Al", 0.8539, 0.5505, 0.8462], ["N", 0.209, 0.5177, 0.9221], ["Al", 0.329, 0.1134, 0.924], ["O", 0.3794, 0.0361, 0.5265], ["O", 0.481, 0.6507, 0.6881], ["O", 0.9816, 0.9792, 0.9329], ["O", 0.968, 0.6222, 0.314], ["Al", 0.757, 0.6349, 0.0898], ["O", 0.9666, 0.6887, 0.5895], ["O", 0.861, 0.5557, 0.0084], ["Al", 0.0987, 0.8901, 0.3666], ["O", 0.8299, 0.4027, 0.798], ["O", 0.604, 0.3848, 0.3875], ["O", 0.3773, 0.9631, 0.9193], ["N", 0.5502, 0.0115, 0.3576], ["Ta", 0.7104, 0.7885, 0.8422], ["O", 0.7329, 0.6344, 0.7914], ["N", 0.0005, 0.6064, 0.83], ["Al", 0.4699, 0.5247, 0.1225], ["O", 0.2055, 0.6192, 0.6597], ["O", 0.2614, 0.341, 0.4197], ["Al", 0.1982, 0.3786, 0.009], ["O", 0.3383, 0.7624, 0.5025], ["O", 0.2129, 0.5491, 0.31], ["O", 0.7545, 0.9872, 0.5021], ["Al", 0.4153, 0.2868, 0.1393], ["O", 0.5886, 0.3266, 0.8641], ["Ta", 0.8896, 0.2869, 0.4161], ["Al", 0.4735, 0.5013, 0.6587], ["O", 0.7825, 0.7057, 0.233], ["N", 0.7892, 0.2397, 0.5548]]}, "structure_after_r2scan": {"lattice_angstrom": [[11.258, 0.015, 0.079], [0.015, 11.249, 0.141], [0.079, 0.141, 11.034]], "sites_fractional": [["O", 0.658, 0.6082, 0.454], ["Al", 0.0619, 0.6965, 0.7142], ["O", 0.8043, 0.9304, 0.2154], ["O", 0.8081, 0.904, 0.7602], ["Al", 0.161, 0.3188, 0.5467], ["O", 0.0334, 0.2312, 0.4983], ["Ta", 0.9655, 0.5759, 0.4747], ["Ta", 0.9409, 0.2978, 0.1388], ["Al", 0.2258, 0.4913, 0.7655], ["O", 0.2595, 0.7874, 0.9411], ["O", 0.1151, 0.6308, 0.0963], ["Al", 0.8264, 0.9993, 0.3586], ["O", 0.0309, 0.3535, 0.2964], ["Al", 0.4342, 0.3855, 0.4086], ["O", 0.0871, 0.8456, 0.7612], ["O", 0.2474, 0.335, 0.1519], ["Al", 0.1663, 0.2202, 0.7778], ["Al", 0.7216, 0.9153, 0.0823], ["N", 0.4091, 0.5314, 0.5002], ["Al", 0.6572, 0.3882, 0.2328], ["N", 0.5296, 0.7546, 0.333], ["N", 0.3972, 0.6664, 0.0776], ["N", 0.632, 0.5446, 0.164], ["O", 0.1065, 0.4892, 0.504], ["O", 0.1505, 0.736, 0.4045], ["Al", 0.2276, 0.903, 0.8331], ["O", 0.1911, 0.0597, 0.8355], ["O", 0.1397, 0.9456, 0.5276], ["Al", 0.6016, 0.9722, 0.5097], ["O", 0.1564, 0.3685, 0.6996], ["O", 0.325, 0.8708, 0.708], ["Al", 0.688, 0.4573, 0.4981], ["O", 0.0273, 0.2088, 0.8616], ["O", 0.9534, 0.0534, 0.6626], ["O", 0.939, 0.8925, 0.39], ["O", 0.0581, 0.8211, 0.2168], ["O", 0.4035, 0.1817, 0.7734], ["Al", 0.4452, 0.1458, 0.6277], ["Al", 0.5081, 0.8993, 0.2595], ["O", 0.4532, 0.2419, 0.4912], ["O", 0.5365, 0.8081, 0.8677], ["Ta", 0.5132, 0.7061, 0.4963], ["Al", 0.1871, 0.3925, 0.2862], ["Al", 0.9612, 0.9421, 0.7893], ["O", 0.4328, 0.4167, 0.2475], ["Al", 0.0379, 0.55, 0.9786], ["Al", 0.0792, 0.0856, 0.5676], ["Ta", 0.4241, 0.8318, 0.0256], ["O", 0.3786, 0.4296, 0.7587], ["O", 0.8094, 0.3554, 0.2619], ["O", 0.8684, 0.1461, 0.3408], ["N", 0.8488, 0.459, 0.4855], ["Al", 0.9053, 0.8033, 0.2583], ["O", 0.4303, 0.4117, 0.0172], ["O", 0.4456, 0.1921, 0.0021], ["Al", 0.4636, 0.7987, 0.7255], ["Al", 0.6476, 0.6508, 0.2921], ["O", 0.1948, 0.1722, 0.6246], ["N", 0.5617, 0.836, 0.5943], ["O", 0.2561, 0.272, 0.9039], ["O", 0.3745, 0.1612, 0.2481], ["Al", 0.883, 0.266, 0.8746], ["Al", 0.251, 0.6437, 0.0079], ["O", 0.5937, 0.0826, 0.6299], ["Al", 0.4259, 0.3205, 0.8774], ["Al", 0.0719, 0.0885, 0.9819], ["N", 0.033, 0.391, 0.0332], ["O", 0.6152, 0.4287, 0.6397], ["O", 0.5734, 0.8642, 0.1142], ["O", 0.0054, 0.151, 0.1146], ["Ta", 0.7744, 0.1024, 0.65], ["O", 0.1878, 0.0067, 0.3149], ["Ta", 0.2494, 0.6103, 0.4792], ["N", 0.7567, 0.1772, 0.8047], ["Al", 0.4367, 0.118, 0.3887], ["Al", 0.29, 0.9097, 0.5555], ["N", 0.7571, 0.7801, 0.9921], ["Ta", 0.6534, 0.2084, 0.9895], ["O", 0.3703, 0.9175, 0.1733], ["O", 0.6778, 0.0466, 0.0102], ["O", 0.5921, 0.2755, 0.1453], ["Al", 0.1107, 0.6729, 0.2483], ["N", 0.8043, 0.2732, 0.0253], ["Al", 0.2739, 0.0479, 0.1944], ["Al", 0.6997, 0.3282, 0.7374], ["O", 0.2195, 0.0835, 0.0521], ["Al", 0.855, 0.5454, 0.8416], ["N", 0.2093, 0.5175, 0.9237], ["Al", 0.3289, 0.1124, 0.9236], ["O", 0.3802, 0.0355, 0.5282], ["O", 0.4773, 0.6486, 0.6926], ["O", 0.9778, 0.9776, 0.9372], ["O", 0.9661, 0.636, 0.3142], ["Al", 0.7579, 0.6342, 0.0853], ["O", 0.9624, 0.6919, 0.5894], ["O", 0.8605, 0.5524, 0.0061], ["Al", 0.0978, 0.8919, 0.3669], ["O", 0.8299, 0.3985, 0.794], ["O", 0.6045, 0.3895, 0.3873], ["O", 0.3771, 0.9623, 0.919], ["N", 0.5542, 0.0136, 0.3574], ["Ta", 0.7083, 0.7869, 0.8337], ["O", 0.7359, 0.634, 0.7873], ["N", 0.002, 0.5988, 0.8244], ["Al", 0.4703, 0.5241, 0.1198], ["O", 0.2047, 0.6204, 0.6569], ["O", 0.2619, 0.3459, 0.4214], ["Al", 0.1953, 0.3754, 0.008], ["O", 0.3402, 0.7641, 0.5005], ["O", 0.2127, 0.5529, 0.3073], ["O", 0.7576, 0.9893, 0.5034], ["Al", 0.4162, 0.2883, 0.1394], ["O", 0.5887, 0.3199, 0.8573], ["Ta", 0.8891, 0.2905, 0.4188], ["Al", 0.474, 0.5009, 0.6601], ["O", 0.7814, 0.7066, 0.2276], ["N", 0.7835, 0.246, 0.5609]]}, "run_times": ["r²SCAN and HSE06 on the channel's crystal in our DFT code (8 atoms): 8 s on 16 vCPUs (Intel Xeon).", "melt, quench and vibrations of the glass with PET-MAD, 6 runs (117 atoms): 1,070 to 2,501 s each on 4 vCPUs (AMD EPYC, Intel Xeon).", "r²SCAN relaxation of the glass in our DFT code, 6 runs (117 atoms): 149 to 456 s each on 16 vCPUs (Intel Xeon).", "levels of the glass in our DFT code, once with HSE06 and twice with dielectric-dependent PBE0, 6 runs (117 atoms): 219 to 464 s each on 16 vCPUs (Intel Xeon).", "melt and quench of the insulator on the channel with PET-MAD, 10 runs (291 atoms): 753 to 1,647 s each on 16 vCPUs (AMD EPYC, Intel Xeon).", "r²SCAN relaxation of the stack in our DFT code, 10 runs (387 atoms): 202 to 472 s each on 16 vCPUs (Intel Xeon)."]}